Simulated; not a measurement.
{"formula": "V3CrMn2", "space_group": "P4/mmm", "property": "magnetic ordering temperature, exchange couplings and magnons", "method": {"name": "r²SCAN linear response, with a classical Monte Carlo", "program": "The DFT code and UppASD 6.0.2"}, "notes": ["The spins are turned slightly, with all the electrons free to relax, and the energy is mapped on E = −Σ J e·e over pairs of unit vectors, so a positive J favours parallel spins.", "The Curie–Weiss temperature is much rougher than an ordering temperature, and can have the wrong sign where couplings compete.", "A coupling's neighbours are the number of such pairs that an atom of its first site has, on average.", "An element's sites are numbered as they come in the structure.", "The remaining notes are on the crystal's structure and ground state.", "r²SCAN puts the magnetic metals Cr, Fe and Co too low in energy beside many of their compounds, so one that has been made can seem unstable, most of all where that element is among its competing phases.", "r²SCAN can give a metal moments that are too large, or that the real one lacks, and can choose the wrong order.", "r²SCAN's large moments on V made several metals' volumes over 5% too large in our tests."], "caution": "Some of these results are doubtful; see the notes after them.", "values": {"curie_temperature_K": 2310, "mean_field_temperature_K": 3300, "curie_weiss_temperature_K": -7320, "model_keeps_the_order": true, "magnon_bandwidth_meV": 942, "spin_wave_stiffness_meV_Å2": 10800, "exchange_stiffness_pJ_per_m": 47, "mean_spins_with_what_they_induce_μB": {"V1": 2.06, "V2": 1.73, "Cr": 1.88, "Mn": 2.23}, "chief_couplings": [{"pair": "V2–Cr", "distance_Å": 2.55, "neighbours": 4, "spins": "opposed", "J_meV": -130.2}, {"pair": "V1–Mn", "distance_Å": 2.55, "neighbours": 8, "spins": "opposed", "J_meV": -157.7}, {"pair": "V2–Mn", "distance_Å": 2.56, "neighbours": 4, "spins": "opposed", "J_meV": -136.2}, {"pair": "V2–Mn", "distance_Å": 4.89, "neighbours": 16, "spins": "opposed", "J_meV": -7.9}, {"pair": "V2–V2", "distance_Å": 2.92, "neighbours": 1, "spins": "parallel", "J_meV": -55.4}, {"pair": "V2–V2", "distance_Å": 2.95, "neighbours": 4, "spins": "parallel", "J_meV": -51.4}, {"pair": "Mn–Mn", "distance_Å": 2.94, "neighbours": 1, "spins": "parallel", "J_meV": -24.9}, {"pair": "Mn–Mn", "distance_Å": 4.17, "neighbours": 8, "spins": "parallel", "J_meV": -23.1}, {"pair": "Cr–Mn", "distance_Å": 2.95, "neighbours": 2, "spins": "parallel", "J_meV": -27.3}, {"pair": "V1–V1", "distance_Å": 2.95, "neighbours": 4, "spins": "parallel", "J_meV": -48.4}]}, "structure": {"cell": {"a": 2.952, "c": 8.826}, "sites": [["V", "1a", 0, 0, 0], ["V", "2g", 0, 0, 0.3344], ["Cr", "1d", 0.5, 0.5, 0.5], ["Mn", "2h", 0.5, 0.5, 0.1663]], "relaxed_in": "r²SCAN", "starting_structure": "a calculated one from the Alexandria database"}, "ground_state": {"method": "r²SCAN", "program": "dft", "energy_above_hull_meV_per_atom": 3, "magnetic_order": "ferrimagnetic"}, "notes_on_the_results": {"notes": ["Its ordering temperature is far above any that has been measured, so it is probably much too high.", "In this calculation it is a metal.", "All of one atom's couplings add up to: V1 +996, V2 +765, Cr +789, Mn +859 meV. In such a sum each counts as positive where it favours this order. The model fades them out between 12 and 24 Å, and each sum is of the faded ones, though the chief couplings are given whole. Couplings that aren't listed change these sums markedly. In the model, parallel spins lie 1360 meV per spin above this order, with the structure held.", "In the model this order is stable against every small turn, so no spiral, canting or other order lies lower.", "Couplings that oppose this order cancel 40% of those that favour it. The Monte Carlo's figure is sensitive to errors in that share. In a ferrimagnet the Curie–Weiss temperature describes only the susceptibility far above the transition, and says little about the transition itself.", "The magnons are from linear spin-wave theory without anisotropy. The higher magnons would be broadened by the electrons' spin flips.", "The response is on a k-mesh of 1,152 points, with a smearing of 0.1 eV.", "A metal's distant couplings converge slowly. In our test on 142 metals of up to 16 atoms, by the force theorem, a k-mesh 1.5 times as fine, with the couplings faded out by 36 Å, changed the mean-field temperature by a median 1%. It changed those stiffnesses and magnon speeds that we would give as values by a median 3%, and one in ten by over 14%, and it reversed the order's stability against small turns in 9 of the metals."]}, "run_times": {"this_property": ["r²SCAN single point (6 atoms, 243 k-points, spin-polarised, light settings): 7 s on 4 vCPUs (AMD EPYC).", "r²SCAN single point with exchange couplings (6 atoms, 1,152 k-points, spin-polarised): 17 min on 4 vCPUs (Intel Xeon).", "UppASD, classical Heisenberg Monte Carlo temperature scan with the model's ground state and spin waves (6 spins and 13,716 couplings per cell, supercells of some thousands of spins): 22 min on 4 vCPUs (Intel Xeon).", "Together these used 2.6 vCPU-hours."]}}